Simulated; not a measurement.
{"formula": "Fe3Al", "space_group": "Fm-3m", "property": "relaxed structure and ground state", "method": {"name": "r²SCAN+D3", "program": "dft", "in_general": "The crystal is relaxed with density functional theory in a plane-wave PAW code, using r²SCAN+D3, with spin. That is r²SCAN, a meta-GGA functional, with the D3(BJ) correction for dispersion forces. DFT starts from a learned potential's guess (PET-MAD or PET-OMat) where that lies near the starting structure, and from the starting structure too where the guess goes far. A few collinear magnetic orders are tried wherever a moment survives, and the relaxation keeps the starting symmetry unless such an order lowers it. All this is at 0 K, for perfectly ordered crystals, without zero-point energy, spin–orbit coupling or a Hubbard U. D3 adds an attraction between pairs of atoms, whose strength goes by their elements and their numbers of neighbours. It is used with Becke–Johnson damping and without its three-body term. D4 has one, but its pair terms differ too, since they depend on charges and have other fitted numbers. In the binding between layers, chains or molecules, that difference outweighed the triples in about half of 38 crystals that we compared. For some elements the pairs' strength can change abruptly with the number of neighbours, which put steps of up to 75 meV per atom in the energies of their measured crystals as we scaled the cells. Such steps turned up with Cr, Mn, Fe, Co, Ni, Ge, Mo, Tc, Ru, Pd, In, Sn, W, Re, Tl and Pb, though seldom with some of them.", "caveats": ["In our tests, without D3, r²SCAN made most magnetic metals' net moments too large, a few by over half. A weak moment can be several times too large, and even a large one may not be real.", "r²SCAN puts the magnetic metals Cr, Fe and Co too low in energy beside many of their compounds, so one that has been made can seem unstable, most of all where that element is among its competing phases. In our tests, the formation energies of CoSb, Co₂P, Zr₂Co, HfCo₂, FeGe, FeSi and Cr₃Si lay about 0.1 to 0.2 eV per atom above measured ones, but those of Pt's alloys with Cr or Fe (CrPt₃, FePt, FePt₃ and Fe₃Pt) lay about as far below."]}, "notes": ["r²SCAN puts the magnetic metals Cr, Fe and Co too low in energy beside many of their compounds, so one that has been made can seem unstable, most of all where that element is among its competing phases. In our tests, the formation energies of CoSb, Co₂P, Zr₂Co, HfCo₂, FeGe, FeSi and Cr₃Si lay about 0.1 to 0.2 eV per atom above measured ones, but those of Pt's alloys with Cr or Fe (CrPt₃, FePt, FePt₃ and Fe₃Pt) lay about as far below.", "In our tests, without D3, r²SCAN made most magnetic metals' net moments too large, a few by over half. A weak moment can be several times too large, and even a large one may not be real.", "The dispersion term of r²SCAN+D3 can change abruptly with an atom's number of neighbours. As we scaled measured crystals' cells, this put steps of up to 43 meV per atom in the energies of some with Fe. We didn't check this crystal or its elements' references for such a step. One could make its cell and energy wrong."], "values": {"volume_Å3_per_atom": 11.92, "density_g_per_cm3": 6.78, "formation_energy_eV_per_atom": -0.15, "band_gap_eV": 0.0, "magnetic_order": "ferromagnetic", "net_spin_moment_μB_per_formula_unit": 7.34, "largest_atomic_spin_moment_μB": 2.62}, "structure": {"cell": {"a": 5.756}, "sites": [["Fe", "4a", 0, 0, 0], ["Fe", "8c", 0.25, 0.25, 0.25], ["Al", "4b", 0.5, 0.5, 0.5]], "relaxed_in": "r²SCAN+D3", "starting_structure": "a calculated one from the Materials Project", "before_relaxation": {"space_group": "Fm-3m", "cell": {"a": 5.774}, "sites": [["Fe", "4a", 0, 0, 0], ["Fe", "8c", 0.25, 0.25, 0.25], ["Al", "4b", 0.5, 0.5, 0.5]]}}, "notes_on_the_results": {"notes": ["Relaxed Fe₃Al: space group Fm-3m, 4 atoms in the primitive cell, 11.92 Å³ per atom, 6.78 g/cm³", "Neighbours: Fe1 has 8 Fe at 2.49 Å and 6 Al at 2.88 Å. Fe2 has 10 Fe (4 at 2.49 and 6 at 2.88 Å) and 4 Al at 2.49 Å. Al has 14 Fe (8 at 2.49 and 6 at 2.88 Å).", "Formation energy: −0.150 eV per atom, from ferromagnetic bcc Fe (space group Im-3m) and fcc Al (space group Fm-3m).", "Magnetism: ferromagnetic, with a net moment of 7.34 μB per formula unit (μ₀M = 1.795 T). The moments within atomic spheres, whose radii are about 0.4 of each atom's shortest bond and so grow with it, are Fe1 2.62, Fe2 2.61, Al −0.11 μB.", "This is the lowest state found from nine collinear starts. On the structure relaxed from parallel spins, rougher runs with fewer k-points give the states these energies in meV per Fe, by the share of pairs that are opposed: parallel, 0; 1/4 of Fe1–Fe2 at 2.49 Å and 1/3 of Fe2–Fe2 at 2.88 Å, +110; 1/4 of Fe1–Fe2 at 2.49 Å and half of Fe2–Fe2 at 2.88 Å, +127; all of Fe1–Fe2 at 2.49 Å and none of Fe2–Fe2 at 2.88 Å, +465. With each relaxed and with the full k-points, the best other state of this shape lies 120 meV per Fe higher. One opposed order ends in a cell of another shape, which differs from this one by a strain of up to 11%, and lies 66 meV per Fe above this state. That isn't a coupling of the spins, and isn't counted as one. An order that turns over less often, as with two layers up and two down, or unevenly, as with one spin in four, lies closer to parallel spins, at +66 meV per Fe with the full k-points, but isn't counted as the best other state. The list leaves out further states, from +164 up.", "Band gap (r²SCAN+D3): none, so it is a metal. The density of states at the Fermi level, averaged over about 0.1 eV, is 1.10 per eV per atom. Its spin polarisation is 69%, in favour of the minority spin."]}, "run_times": {"this_calculation": ["r²SCAN+D3 single point, 11 runs: from 3 s (4 atoms, 9×9×9 k-mesh, light settings) to 12 s (8 atoms, 432 k-points, spin-polarised, light settings) on 4 vCPUs (AMD EPYC), summing to 67 s.", "r²SCAN+D3 single point, 2 runs (16 atoms, spin-polarised): 19 s (216 k-points, light settings) and 29 s (480 k-points) on 16 vCPUs (Intel Xeon).", "r²SCAN+D3 relaxation (4 atoms, 9×9×9 k-mesh, spin-polarised, 6 steps): 6 s on 4 vCPUs (AMD EPYC).", "r²SCAN+D3 relaxation, 5 runs (spin-polarised): from 7 s (4 atoms, 16×16×16 k-mesh, 5 steps) to 19 s (16 atoms, 210 k-points, 10 steps) on 16 vCPUs, summing to 63 s.", "r²SCAN+D3 single point with band energies (4 atoms, 16×16×16 k-mesh, bands at 145 k-points, spin-polarised): 9 s on 4 vCPUs (AMD EPYC).", "s-dftd3, D3 dispersion energies at several volumes (4 atoms): 1 s on 4 vCPUs (Intel Xeon).", "Together these used 35 vCPU-minutes."]}}